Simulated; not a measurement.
{"formula": "Li2PuMo2O10", "space_group": "P-1", "property": "magnetic ground state among collinear orders", "method": {"name": "r²SCAN", "program": "dft", "known_error": "On compounds of Ce, Yb and the actinides in our tests, it told rightly whether a magnet has a net moment or is an antiferromagnet in 29 of 41, and gave moments to 30 of 43 that have no magnetic order."}, "notes": ["The moments are spins alone, and a site's is that within a sphere whose radius is about 0.4 of its atom's shortest bond.", "A label such as O5 counts that element's sites, in the structure's order.", "The values with spin–orbit coupling rest on a further run, with no atom moved and the spins started along c. All the others leave it out. A small change in an actinide's spin doesn't show that the coupling matters little.", "A partly filled 5f shell has several states in r²SCAN, and a calculation can end in one that is up to 0.1 eV per atom above the lowest, with another gap and another ranking of the magnetic orders.", "The moments on plutonium are the spins alone, without the orbital moment, which opposes the spin and is usually as large or larger. The real moments on plutonium, and their order, may be quite different, or they may vanish.", "r²SCAN puts the filled 5f levels of plutonium too high and the empty ones too low, so the real gap may be much wider than r²SCAN's, as it was by 1.5 to 2 eV in our tests of three dioxides.", "With spin–orbit coupling a gap in r²SCAN is usually too narrow, so it needn't be nearer the real one than the gap without."], "caution": "Some of these results are doubtful; see the notes after them.", "structure": {"cell": {"a": 5.355, "b": 5.733, "c": 8.299, "alpha": 107.63, "beta": 100.63, "gamma": 104.58}, "sites": [["Li", "2i", 0.476, 0.2165, 0.4339], ["Pu", "1a", 0, 0, 0], ["Mo", "2i", 0.0811, 0.3446, 0.6958], ["O", "2i", 0.0133, 0.6196, 0.8227], ["O", "2i", 0.2129, 0.2045, 0.8433], ["O", "2i", 0.2214, 0.8799, 0.4555], ["O", "2i", 0.3087, 0.4423, 0.5833], ["O", "2i", 0.3016, 0.0489, 0.1533]], "relaxed_in": "r²SCAN", "starting_structure": "a guess, made by putting other elements into another crystal's structure, and relaxing or resizing it with learned potentials"}, "values": {"magnetic_order": "ferromagnetic", "kind_of_order_is_decided_in_this_method": false, "net_moment_μB_per_formula_unit": 2.0, "magnetisation_T": 0.1, "site_moments_μB": {"Pu": 1.64, "O5": -0.1}, "with_spin_orbit": {"sizes_of_spin_moments_μB": {"Pu": 1.52}, "net_spin_moment_μB_per_formula_unit": 1.87}, "without_it_on_the_same_k_points": {"sizes_of_spin_moments_μB": {"Pu": 1.64}, "net_spin_moment_μB_per_formula_unit": 2.0}, "list_of_orders": [{"order": "spins opposed in all of the Pu–Pu pairs at 5.35 Å, all at 5.73 Å and none at 8.30 Å", "energy_meV_per_magnetic_atom": -0.4}, {"order": "spins opposed in none of the Pu–Pu pairs at 5.35 Å, all at 5.73 Å and all at 8.30 Å", "energy_meV_per_magnetic_atom": -0.3}, {"order": "spins opposed in none of the Pu–Pu pairs at 5.35 Å, all at 5.73 Å and none at 8.30 Å", "energy_meV_per_magnetic_atom": -0.3}, {"order": "spins opposed in all of the Pu–Pu pairs at 5.35 Å, none at 5.73 Å and all at 8.30 Å", "energy_meV_per_magnetic_atom": -0.3}, {"order": "parallel spins", "energy_meV_per_magnetic_atom": 0}]}, "ground_state": {"method": "r²SCAN", "program": "dft", "energy_above_hull_meV_per_atom": 0}, "notes_on_the_results": {"notes": ["By their coarse meshes of k-points, the list's energies can be several meV off.", "The lowest orders that were compared lie within 1 meV per magnetic atom of each other, so in this method the crystal would order only below about 10 K, if at all, unless other pairs of spins couple more strongly.", "The magnetic order is undecided, since the lowest states are too close to rank with confidence. One of them has opposed spins and no net moment, and the values are for another.", "This is the lowest state found from nine collinear starts. The list's distances and energies, per Pu, are from rougher runs with fewer k-points, on the structure relaxed from parallel spins. The differences below zero are too small for those runs to tell, and the lowest had no final run. The gap depends on the order: in r²SCAN and on the same k-points, another state, with opposed spins and no net moment, has a gap that is 0.06 eV wider. The list leaves out further states, from −0.3 up."]}}